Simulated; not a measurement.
{"formula": "In5Ti2Cl12", "space_group": "C2/m", "property": "orbital make-up of the electronic states", "method": {"name": "r²SCAN+U+rVV10 (U = 1.4 eV on Ti), with Löwdin's projections of the states", "program": "our DFT code", "known_error": "In our tests on eleven compounds of Cr to Ni, VASP's U, which acts on other orbitals than our DFT code's, gave the d states 1 to 9 points more of the valence edge, in one made the lowest empty state another band's, and moved the d states' centre up by up to 0.4 eV and the anion's p down by up to 0.6 in the five where those were compared, while another choice of orbitals often changes a share by 10 to 60% of itself."}, "notes": ["Our DFT code projects the states on free atoms' orbitals, made orthogonal by Löwdin's method, and our own script averages over energy, so counts and shares are approximate.", "A shell's centre is the mean energy of the middle 80% of its filled states, over all its element's atoms, and its marks are the means around their 10% and 90% points. Its count includes its share of the bonds, so a formally empty shell has one too.", "Energies are from the valence-band top, and states are counted down to −17 eV. A shell may have gaps between its marks, so its centre is a mean and needn't be a level. Weight in a distant band can pull a mark far out, and the centre too.", "The U lowers the filled states of the shell that it acts on and raises the empty ones, so these figures depend on its size.", "The shares of the highest filled and the lowest empty state are means over any states that are degenerate with them. Those within 0.3 eV can differ, since a flatter band nearby can outweigh that state.", "The rest of the states lies in shells that aren't named, such as most elements' outer s, or in no orbital, as between the atoms. Most metals' empty p shells aren't projected on, so their neighbours' counts and shares take in part of that weight.", "These states are calculated without spin–orbit coupling, which would split In 5p.", "The remaining notes are on the crystal's structure and ground state.", "In our tests on five chlorides and bromides, the gap in r²SCAN with a U was up to 1.5 eV too narrow.", "r²SCAN+U+rVV10 can choose the wrong magnetic order, or give one to a crystal that really has none.", "A U can give moments to a compound with one d electron that really has none, as it does the metal SrVO₃, and VO₂, whose ions really pair."], "caution": "The crystal's structure or ground state is in some doubt; see the notes after the results.", "structure": {"cell": {"a": 15.644, "b": 7.279, "c": 8.769, "beta": 92.74}, "sites": [["In", "2a", 0, 0, 0], ["In", "4i", 0.2879, 0, 0.1954], ["In", "4i", 0.2715, 0, 0.7563], ["Ti", "4h", 0, 0.2593, 0.5], ["Cl", "4i", -0.021, 0, 0.3136], ["Cl", "4i", 0.5145, 0, 0.6984], ["Cl", "8j", 0.1473, 0.2493, 0.4714], ["Cl", "8j", 0.1302, 0.2479, 0.0221]], "relaxed_in": "r²SCAN+U+rVV10 (U = 1.4 eV on Ti)", "starting_structure": "a calculated one from the Alexandria database"}, "values": {"filled_shells": {"In 5s": {"electrons_per_atom": 1.7, "centre_eV": -3.58, "lower_mark_eV": -6.6, "upper_mark_eV": -1.4}, "In 5p": {"electrons_per_atom": 0.9, "centre_eV": null, "lower_mark_eV": null, "upper_mark_eV": -2.5}, "Ti 3d": {"electrons_per_atom": 2.4, "centre_eV": -3.79, "lower_mark_eV": null, "upper_mark_eV": -1.6}, "Cl 3p": {"electrons_per_atom": 5.4, "centre_eV": -4.36, "lower_mark_eV": -6.0, "upper_mark_eV": -2.9}}, "shares_within_0.3_eV_of_the_valence_band_top_percent": {"In 5s": 47, "Cl 3p": 32, "In 5p": 9, "Ti 3d": 5, "the rest": 7}, "shares_within_0.3_eV_of_the_conduction_band_bottom_percent": {"Ti 3d": 36, "In 5s": 30, "Cl 3p": 20, "In 5p": 9, "the rest": 6}, "shares_of_the_highest_filled_state_percent": {"In 5s": 49, "Cl 3p": 33, "In 5p": 8, "Ti 3d": 4, "the rest": 6}, "shares_of_the_lowest_empty_state_percent": {"In 5s": 43, "Cl 3p": 24, "Ti 3d": 16, "In 5p": 9, "the rest": 9}}, "ground_state": {"method": "r²SCAN+U+rVV10", "program": "our DFT code", "energy_above_hull_meV_per_atom": 54, "magnetic_order": "antiferromagnetic"}, "notes_on_the_results": {"notes": ["Part of In 5p lies far down, among the s bands, which pull its lower mark down to −16.3 eV, and can pull its centre too, which comes out at −6.31 eV, so neither is given as a value.", "Part of Ti 3d lies far down, among the s bands, which pull its lower mark down to −8.1 eV, so that isn't given as a value.", "The remaining notes are on the crystal's structure and ground state.", "The crystal's relaxation moved far from the starting structure.", "The electrons with a U may settle in several states, and this is the lowest that a search found in this cell."]}, "run_times": {"this_property": ["Our DFT code, r²SCAN+U+rVV10 single point with density of states (38 atoms, 48 k-points, 245-point k-mesh for the density of states, spin-polarised): 8.8 min on 16 vCPUs (Intel Xeon)."]}}